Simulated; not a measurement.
{"formula": "Cs3YSc2Te6", "space_group": "C2/m", "property": "effective masses", "method": {"name": "r²SCAN+rVV10 without spin–orbit coupling or phonons, as the bare bands' conductivity masses, averaged over each edge's carriers at 300 K", "program": "The DFT code and BoltzTraP2 26.3.1", "known_error": "In our tests against HSE06 with spin–orbit coupling, r²SCAN's mean masses were 8% off for the electrons of 12 semiconductors and 13% off for the holes of nine, which were mostly too light."}, "notes": ["A carrier's mass is the harmonic mean over directions.", "The distance to the next band is the least at one k-point, among the states within 0.1 eV of the edge.", "Spin–orbit coupling on its heavy atoms can change the masses markedly.", "Coordinates of k are in the reciprocal axes of the conventional cell.", "The remaining notes are on the crystal's structure and ground state.", "The gap in r²SCAN+rVV10 is typically 20 to 30% too narrow, by our tests.", "With spin–orbit coupling a gap in r²SCAN+rVV10 is usually too narrow, so it needn't be nearer the real one than the gap without."], "structure": {"cell": {"a": 7.588, "b": 13.14, "c": 9.167, "beta": 106.03}, "sites": [["Cs", "2a", 0, 0, 0], ["Cs", "4g", 0, 0.3377, 0], ["Y", "2d", 0, 0.5, 0.5], ["Sc", "4h", 0, 0.1671, 0.5], ["Te", "4i", 0.2163, 0, 0.6838], ["Te", "8j", 0.2344, 0.3275, 0.6858]], "relaxed_in": "r²SCAN+rVV10", "starting_structure": "a calculated one from the Alexandria database"}, "values": {"electron_mass_mₑ": 0.58, "electron_masses_by_direction_mₑ": {"at 2° from a": 0.51, "along b": 0.52, "at 2° from the normal to the ab plane": 0.77}, "electron_density_of_states_mass_mₑ": 1.5, "effective_density_of_conduction_states_at_300_K_per_cm3": 4.5e+19, "conduction_bottom_at": "zone-boundary point k = (0, 1, 0)", "distance_to_the_next_conduction_band_eV": 0.16, "hole_mass_mₑ": 0.49, "hole_masses_by_direction_mₑ": {"along a": 0.34, "along b": 0.35, "normal to the ab plane": 3.1}, "hole_density_of_states_mass_mₑ": 1.0, "effective_density_of_valence_states_at_300_K_per_cm3": 2.5e+19, "valence_top_at": "Γ", "distance_to_the_next_valence_band_eV": 0.0}, "ground_state": {"method": "r²SCAN+rVV10", "program": "dft", "energy_above_hull_meV_per_atom": 7, "magnetic_order": "none"}, "notes_on_the_results": {"notes": ["Two bands meet at the valence top, to within 5 meV."]}, "run_times": {"this_property": ["r²SCAN+rVV10 single point with band energies, 6 runs (12 atoms, 3×3×3 k-mesh): from 6 s (bands at 42 k-points) to 68 s (bands at 263 k-points) on 16 vCPUs, summing to 3.0 min.", "BoltzTraP2, band interpolation and Boltzmann transport (12 atoms, 6 bands, 802 irreducible k-points): 21 s on 4 vCPUs (Intel Xeon).", "Together these used 49 vCPU-minutes."]}}